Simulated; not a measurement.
{"formula": "CaAgAs", "space_group": "Pnma", "property": "relaxed structure and formation energy", "method": {"name": "r²SCAN", "program": "dft", "known_error": "On compounds other than oxides and halides in our tests, it missed measured formation enthalpies by 0.06 eV per atom and volumes by 1.6% on average. Its competing phases and elements may have used one too. Put on one zero, their energies agreed within 0.13 meV per atom in nine of ten, but about one magnetic run in fifty ended in another state."}, "notes": ["A learned potential took the relaxation's first steps, and DFT finished it. No distortion of lower symmetry was looked for, except any that an order of spins or orbitals brings, so the crystal may be unstable against one.", "The hull is built from a list of measured and predicted phases of these elements, in the same method. Most of those were relaxed by a learned potential and then loosely by DFT, which in a few left the potential's cell as it was.", "In our tests the cohesive energies of 22 transition metals missed by 0.4 eV per atom on average, and a compound carries its elements' errors in proportion.", "The formation energy is relative to fcc Ca, fcc Ag and black As (not its usual form)."], "caution": "Some of these results are doubtful; see the notes after them.", "structure": {"cell": {"a": 7.294, "b": 4.285, "c": 8.241}, "sites": [["Ca", "4c", 0.0339, 0.25, 0.1838], ["Ag", "4c", 0.1341, 0.25, 0.558], ["As", "4c", 0.2496, 0.25, 0.8752]], "relaxed_in": "r²SCAN", "before_relaxation": {"source": "a calculated one from the Open Quantum Materials Database", "space_group": "Pnma", "cell": {"a": 7.307, "b": 4.315, "c": 8.258}, "sites": [["Ca", "4c", 0.0322, 0.25, 0.1845], ["Ag", "4c", 0.1374, 0.25, 0.5592], ["As", "4c", 0.2503, 0.25, 0.8762]]}}, "values": {"formation_energy_eV_per_atom": -0.888, "energy_above_hull_meV_per_atom": 14, "cohesive_energy_eV_per_atom": 3.5, "band_gap_eV": 0.21, "gap_is_direct": true, "least_direct_gap_eV": 0.21, "density_g_per_cm3": 5.75, "volume_Å3_per_atom": 21.47, "magnetic_order": "none", "dimensions_of_bonding": 3, "is_polar": false, "nearest_neighbours_Å": {"Ag–As": 2.75, "Ca–As": 2.99}, "neighbours": {"Ca": "5 As (1 at 2.99, 2 at 3.02 and 2 at 3.09 Å) and 6 Ag at 3.17 to 3.53 Å", "Ag": "4 As (3 at 2.75 and 1 at 2.86 Å), 2 Ag at 3.06 Å and 6 Ca at 3.17 to 3.53 Å [AgAs₄ tetrahedron, angles 97 to 115°]", "As": "4 Ag (3 at 2.75 and 1 at 2.86 Å) and 5 Ca (1 at 2.99, 2 at 3.02 and 2 at 3.09 Å)"}, "shortest_distances_of_other_pairs_Å": {"Ca–Ca": 3.74}, "lowest_mixture_of_other_formulas": [{"formula": "CaAs", "space_group": "P-62m", "share_of_atoms": 0.667, "formation_energy_eV_per_atom": -1.288, "structure_is_from": "the Materials Project"}, {"formula": "Ag", "share_of_atoms": 0.333}], "energy_above_that_mixture_meV_per_atom": -29}, "measured": ["Measured on CaAgAs (P-62m): volume 21.32 Å³/atom (diffraction)."], "notes_on_the_results": {"notes": ["With a gap as narrow as this crystal's, r²SCAN can put the wrong valley lowest, as it does in Ge.", "Through its 5 As, Ca shares edges with 6 Ca and 6 Ag, and corners with 8 Ca (Ca–As–Ca 135 to 139°) and 8 Ag. Through its 4 As, Ag shares edges with 6 Ca and 2 Ag, and corners with 8 Ca and 8 Ag (Ag–As–Ag 102 to 128°).", "The crystal lies 14 meV per atom above another structure of this formula, a measured one (COD 7209305) in space group P-62m. That structure has a formation energy of −0.902 eV per atom and 21.4 Å³ per atom, and is listed with 9 atoms in its primitive cell. On its own mesh of k-points, that structure's gap is 0.3 eV in r²SCAN (a full calculation, which looks between those k-points, may find it up to 1 eV narrower, or closed).", "The relaxed crystal is itself among the listed phases, one built by analogy with a form of CaAgSb.", "No moments survive from a start with parallel spins.", "The band gap is direct, at Γ.", "In r²SCAN, a gap as narrow as this crystal's is often half the real one, or less."]}, "run_times": {"relaxation_and_ground_state": ["The learned potential PET-MAD, first guess at the structure, which DFT may not use (12 atoms): 13 s on 4 vCPUs (AMD EPYC).", "r²SCAN single point, 5 runs (12 atoms): from 8 s (54 k-points, light settings) to 24 s (192 k-points) on 4 vCPUs (AMD EPYC), summing to 83 s.", "r²SCAN relaxation (12 atoms, 72 k-points, 5 steps): 29 s on 4 vCPUs (AMD EPYC).", "r²SCAN single point with band energies (12 atoms, 90 k-points, bands at 120 k-points): 12 s on 16 vCPUs (AMD EPYC).", "r²SCAN single point with band energies, 2 runs (12 atoms, 90 k-points, bands at 4 k-points): 16 to 17 s each on 4 vCPUs (AMD EPYC).", "Together these used 14 vCPU-minutes."]}}